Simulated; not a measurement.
{"formula": "Sr3Fe2O5", "space_group": "Cmmm", "property": "lattice thermal conductivity", "of": {"temperature_K": 300}, "method": {"name": "harmonic phonons by finite displacements in r²SCAN+U", "program": "Our DFT code for the forces and phonopy 4.13 for the interpolation, with our own scripts for the force constants and sums", "known_error": "In our tests of r²SCAN, 11 of 136 crystals with a measured structure had an imaginary mode, and in 7 crystals whose lowest mode was at 20i to 73i cm⁻¹, VASP's lay within 9 cm⁻¹ of it."}, "notes": ["Its magnetic state has less symmetry than its space group, as has any distortion that comes with it, which can split modes, and where it makes two kinds of one named point, the softer is listed.", "Wavevectors q are in the reciprocal axes of the conventional cell. After ≡ comes the shortest equivalent one.", "The remaining notes are on the crystal's structure and ground state.", "A real form can lie above another if it is made at high pressure or temperature. DFT can also misrank two forms, as r²SCAN puts rutile above anatase, and hcp Co above bcc.", "In our tests on oxides, the gap in r²SCAN with a U missed measured ones by 0.5 eV on average, and was about as often too wide as too narrow.", "r²SCAN+U can choose the wrong magnetic order, or give one to a crystal that really has none."], "caution": "The crystal's structure or ground state is in some doubt; see the notes after the results.", "values": {"conductivity_W_per_m_K": null}, "structure": {"cell": {"a": 4.047, "b": 20.872, "c": 3.361}, "sites": [["Sr", "2a", 0, 0, 0], ["Sr", "4i", 0, 0.1878, 0], ["Fe", "4j", 0, 0.4035, 0.5], ["O", "2c", 0.5, 0, 0.5], ["O", "4j", 0, 0.0958, 0.5], ["O", "4j", 0, 0.3083, 0.5]], "relaxed_in": "r²SCAN+U (U = 2.5 eV on Fe)", "starting_structure": "a calculated one from the Materials Project"}, "ground_state": {"method": "r²SCAN+U", "program": "our DFT code", "energy_above_hull_meV_per_atom": 88, "magnetic_order": "antiferromagnetic"}, "notes_on_the_results": {"notes": ["No conductivity was calculated, since the Boltzmann equation needs every phonon to be real.", "There are imaginary modes at 2 of the 8 wavevectors that were calculated. The lowest calculated mode is 67i cm⁻¹ at the zone-boundary point q = (1, 0, 0) ≡ (0, 1, 0). It has 58% of its kinetic energy on Sr, 26% on O and 16% on Fe, and moves the atoms mostly along c. O moves furthest. So the crystal would distort at 0 K, unless zero-point motion prevents it. Heat can make such a structure stable, which harmonic phonons can't show.", "The remaining notes are on the crystal's structure and ground state.", "Another structure of this formula, one from the Materials Project in space group Immm, lies 73 meV per atom below the crystal.", "The lowest calculated mixture of competing phases rests on the fitted energy of Fe, with which that metal's compounds are usually off by 0.1 eV for each of its atoms, and seldom by over 0.3. Alloys and other metal-rich compounds of Fe are left out in r²SCAN+U, and one of them might lower the mixture."]}, "run_times": {"this_property": ["Our DFT code, r²SCAN+U single point, 95 runs (spin-polarised): from 16 s (20 atoms, 96 k-points) to 71 s (40 atoms, 48 k-points) on 16 vCPUs (AMD EPYC), summing to 71 min.", "Our DFT code, PBEsol+U single point, 4 runs (20 atoms, spin-polarised): from 12 s (24 k-points, light settings) to 17 s (36 k-points) on 4 vCPUs (AMD EPYC), summing to 55 s.", "Our DFT code, PBEsol+U single point (20 atoms, 147 k-points, spin-polarised): 12 s on 16 vCPUs (AMD EPYC).", "Our DFT code, PBEsol+U search for the lowest filling of the orbitals, 2 runs (20 atoms, 9 k-points, spin-polarised, light settings): 4 to 5 s each on 4 vCPUs (AMD EPYC).", "Our DFT code, PBEsol+U relaxation (20 atoms, 36 k-points, spin-polarised, 6 steps): 12 s on 16 vCPUs (AMD EPYC).", "Our DFT code, PBEsol+U single point with band energies, 3 runs (20 atoms, 147 k-points, spin-polarised): from 12 s (bands at 10 k-points) to 32 s (bands at 132 k-points) on 16 vCPUs (AMD EPYC), summing to 61 s.", "Our DFT code, PBEsol+U DFPT permittivity and Born charges with their ground state (20 atoms, 96 k-points, further k-points of its own for the field's response, spin-polarised): 80 s on 16 vCPUs (AMD EPYC).", "phonopy, phonon spectrum and thermal properties from given force constants (10 atoms): 3 s on 4 vCPUs (Intel Xeon).", "phonopy, phonon density of states from given force constants (10 atoms): 2 s on 4 vCPUs (Intel Xeon).", "Together these used 20 vCPU-hours."]}}